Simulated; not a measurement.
{"formula": "Mg4Pd5Cu", "space_group": "P4/mmm", "property": "Bader charges", "method": {"name": "r²SCAN, with Bader's analysis of the density", "program": "our DFT code", "known_error": "In our tests on over 100 crystals, our DFT code's and VASP's mean charges of an element differed by 0.01 e in the median, and by about 0.3 e at most, in perchlorates, where our DFT code's match a calculation with all the electrons."}, "notes": ["Sites are numbered by element in the order of the structure's list, and are given only where an element's atoms differ by 0.05 e or more.", "A Bader charge is not an oxidation state: in a salt it's usually smaller, and in an alloy it also counts how the atoms share the space.", "Our own script averages the atoms' charges, and gives any maximum of the density on a bond between two like atoms of a non-metal or metalloid to those atoms.", "Electrons between the atoms, as in an electride, count as an atom's unless the density has a maximum there."], "values": {"mean_charges_e": {"Mg": 1.59, "Pd": -1.29, "Cu": 0.11}, "charges_of_unlike_sites_e": {"Pd1": -1.58, "Pd2": -1.55, "Pd3": -0.89}, "mean_basin_volumes_Å3": {"Mg": 5.4, "Pd": 23.5, "Cu": 12.2}}, "structure": {"cell": {"a": 3.161, "c": 15.132}, "sites": [["Mg", "2g", 0, 0, 0.1029], ["Mg", "2g", 0, 0, 0.3098], ["Pd", "1c", 0.5, 0.5, 0], ["Pd", "2h", 0.5, 0.5, 0.2049], ["Pd", "2h", 0.5, 0.5, 0.4082], ["Cu", "1b", 0, 0, 0.5]], "relaxed_in": "r²SCAN", "starting_structure": "a calculated one from the Alexandria database"}, "ground_state": {"method": "r²SCAN", "program": "our DFT code", "energy_above_hull_meV_per_atom": 8, "magnetic_order": "none"}, "run_times": {"this_property": ["Our DFT code, r²SCAN single point with Bader charges (10 atoms, 576 k-points): 24 s on 4 vCPUs (AMD EPYC)."]}}